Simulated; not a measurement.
{"formula": "AgZn2Cl5", "space_group": "Cmcm", "property": "relaxed structure and formation energy", "method": {"name": "r²SCAN+rVV10", "program": "dft", "known_error": "On layered crystals in our tests, it missed measured formation enthalpies by 0.08 eV per atom and volumes by 1.9% on average. Its competing phases and elements may have used any of our builds. Put on one zero, their energies agreed within 0.13 meV per atom in nine of ten, but about one magnetic run in fifty ended in another state."}, "notes": ["A learned potential took the relaxation's first steps, and DFT finished it. No distortion of lower symmetry was looked for, except any that an order of spins or orbitals brings, so the crystal may be unstable against one.", "The hull is built from a list of measured and predicted phases of these elements, in the same method. Most of those were relaxed by a learned potential and then loosely by DFT, which in a few left the potential's cell as it was.", "In our tests the cohesive energies of 22 transition metals missed by 0.4 eV per atom on average, and a compound carries its elements' errors in proportion.", "A label such as Cl1 counts that element's sites, in the structure's order.", "The formation energy is relative to fcc Ag, hcp Zn and Cl₂ molecules.", "Our list of phases has no other structure of this formula, so none was compared.", "r²SCAN+rVV10 puts Cu's and Ag's filled d levels too high, so such a compound's gap is typically 1 to 2 eV too narrow, and can close."], "values": {"formation_energy_eV_per_atom": -1.166, "energy_above_hull_meV_per_atom": 70, "cohesive_energy_eV_per_atom": 2.8, "band_gap_eV": 3.48, "gap_is_direct": false, "least_direct_gap_eV": 3.49, "density_g_per_cm3": 3.36, "volume_Å3_per_atom": 25.66, "magnetic_order": "none", "dimensions_of_bonding": 2, "is_polar": false, "nearest_neighbours_Å": {"Zn–Cl": 2.19, "Ag–Cl": 2.47}, "neighbours": {"Ag": "4 Cl (2 at 2.47 and 2 at 2.80 Å, the nearest two 125° apart) [AgCl₄, with angles of 81, 110 and 125°]", "Zn": "4 Cl (1 at 2.19, 2 at 2.27 and 1 at 2.39 Å) [ZnCl₄ tetrahedron, angles 101 to 116°]", "Cl1": "2 Zn at 2.39 Å (130° apart) and 2 Ag at 2.80 Å", "Cl2": "1 Zn at 2.19 Å and 1 Ag at 2.47 Å (Zn–Cl–Ag 117°)", "Cl3": "2 Zn at 2.27 Å (107° apart)"}, "shortest_distances_of_other_pairs_Å": {"Ag–Ag": 3.65, "Zn–Zn": 3.65, "Ag–Zn": 3.97}, "lowest_mixture_of_other_formulas": [{"formula": "ZnCl2", "space_group": "P4_2/nmc", "share_of_atoms": 0.75, "formation_energy_eV_per_atom": -1.424, "structure_is_from": "the Materials Project"}, {"formula": "AgCl", "space_group": "Fm-3m", "share_of_atoms": 0.25, "formation_energy_eV_per_atom": -0.673, "structure_is_from": "the Materials Project"}], "energy_above_that_mixture_meV_per_atom": 70}, "structure": {"cell": {"a": 3.645, "b": 12.91, "c": 17.449}, "sites": [["Ag", "4c", 0, -0.0066, 0.25], ["Zn", "8f", 0, 0.2511, 0.1258], ["Cl", "4c", 0, 0.3291, 0.25], ["Cl", "8f", 0, 0.0815, 0.1242], ["Cl", "8f", 0, 0.1726, 0.5724]], "relaxed_in": "r²SCAN+rVV10", "before_relaxation": {"source": "a calculated one from the Alexandria database", "space_group": "Cmcm", "cell": {"a": 3.751, "b": 13.224, "c": 18.613}, "sites": [["Ag", "4c", 0, 0.0039, 0.25], ["Zn", "8f", 0, 0.2567, 0.1331], ["Cl", "4c", 0, 0.3374, 0.25], ["Cl", "8f", 0, 0.0887, 0.1307], ["Cl", "8f", 0, 0.1726, 0.5811]]}}, "notes_on_the_results": {"notes": ["Through its 4 Cl, Ag shares corners with 2 Ag (Ag–Cl–Ag 81°) and 6 Zn. Through its 4 Cl, Zn shares corners with 3 Ag and 3 Zn (Zn–Cl–Zn 107 to 130°).", "The strongest bonds, judged by their lengths, form layers, and the shortest contact between those is Zn–Cl at 3.60 Å.", "No moments survive from a start with parallel spins.", "The band gap is indirect, from a point near k = (0.42, 0, 0) to Γ. The least direct gap lies at Γ. Here k is in the reciprocal axes of the conventional cell."]}, "run_times": {"relaxation_and_ground_state": ["The learned potential PET-MAD, first guess at the structure, which DFT may not use (16 atoms): 17 s on 4 vCPUs (AMD EPYC).", "r²SCAN+rVV10 single point (16 atoms, 20 k-points, spin-polarised): 21 s on 4 vCPUs (Intel Xeon).", "r²SCAN+rVV10 relaxation, 2 runs (16 atoms): 17 s (120 k-points, 2 steps) and 21 s (20 k-points, 8 steps) on 16 vCPUs (Intel Xeon).", "r²SCAN+rVV10 single point with band energies, 2 runs (16 atoms, 40 k-points): 10 s (bands at 24 k-points) and 42 s (bands at 44 k-points) on 16 vCPUs (Intel Xeon).", "Together these used 27 vCPU-minutes."]}}